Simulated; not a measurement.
{"reaction": "BH3(PMe3) → BH3 + PMe3", "what": "Loss of PMe3 from trihydrido(trimethylphosphine)boron as a neutral molecule, in the gas", "ligands": {"PMe3": "trimethylphosphine"}, "about": "Each species is calculated as one uncharged molecule in vacuum, in its lowest form found, whatever its form in a real solid, liquid or vapour. Molecules are chosen to fill series, and some have never been made.", "series": ["Loss of PMe3 from MH3(PMe3) as a neutral molecule, in the gas", "Loss of L from BH3L as a neutral molecule, in the gas", "Loss of PMe3 from B(PMe3)Z3 as a neutral molecule, in the gas"], "method": {"program": "The DFT code, in Gaussian basis sets, with all electrons and scalar relativity (X2C).", "structures": "Shapes, conformers and spins were searched with the learned potential OrbMol-v2. The lowest few of each spin were then relaxed in PBE0-D3(BJ), which also gave the harmonic vibrations. That used x2c-TZVPPall on C and H, and the energies' basis on other atoms.", "energies": "Single points on those structures, each with a search for lower electronic states, in x2c-TZVPPall (quadruple zeta from K on) with added diffuse functions, and with no counterpoise correction. Open shells are unrestricted, and so is a singlet where that lowers it. Each species has the spin that is lowest in ωB97M-V, which is the main method. ωB97M(2) is a double hybrid.", "CCSD(T)": "On restricted Hartree–Fock orbitals, in x2c-TZVPPall, plus MP2's change on going to x2c-QZVPPall with added diffuse functions. Hf to Hg instead have cc-pwCVTZ-PP and cc-pwCVQZ-PP, with core potentials. The valence is correlated, with any shells just under it, and the rest is frozen. It isn't extrapolated to a complete basis.", "thermal_terms": "An ideal gas at 1 bar, of rigid rotors with PBE0-D3(BJ)'s unscaled harmonic vibrations. The entropy of modes under about 100 cm⁻¹ is damped by Grimme's formula. Only one conformer counts, so entropies and free energies of floppy molecules are rough. All the methods share these terms, and the spin–orbit shift.", "charges_and_bond_orders": "Intrinsic charges and spin populations come from the DFT code's own form of intrinsic atomic orbitals, and bond orders are Wiberg–Mayer indices in similar orbitals.", "spin_orbit_coupling": "Only degenerate radicals' first-order lowering is counted, from their PBE0 orbitals, or for a free atom from the DFT code's built-in PBE atom."}, "check_against_measurements": "On 25 measured binding enthalpies of neutral ligands (mostly CO on transition metals, and amines and ethers on group 13), ωB97M-V is off by a mean of 13 kJ/mol (12%), and misses the marks that were set beforehand. Its changes between like molecules are 52% off, and 23 of the 27 clear ones have the right sign. The other methods' mean errors are PBE0-D3(BJ) 14% (a miss), r²SCAN-D4 17% (a miss), ωB97M(2) 27% (a miss), CCSD(T) 9.9% on 18. CCSD(T)'s leaves out 2 cases with a free Cu atom or opposed spins, withheld by a rule made after this check showed that such values can be far off.", "check_of_the_search": "Of 139 random reactions that were searched again, with 2.5 times the effort and other random starts, 0 of 263 species and 2 of 32 saddles came out over 4 kJ/mol lower. The largest fall in a barrier was 41 kJ/mol (13%). The reaction enthalpies moved by a mean of 0.1 kJ/mol (0.04%). That leaves out 1 whose repeat hadn't ended.", "products_less_reactants": {"enthalpy_at_298_K_kJ_per_mol": {"ωB97M-V": 162.6, "PBE0-D3(BJ)": 186.6, "r²SCAN-D4": 184.7, "ωB97M(2)": 162.6, "CCSD(T)": 156.2}, "agreement": "The 5 values agree on its sign. They span 30 kJ/mol, or 19% of ωB97M-V's.", "its_parts_kJ_per_mol": {"ωB97M-V electronic energy": 171.6, "spin–orbit shift": 0.0, "PBE0-D3(BJ) zero-point energy": -13.0, "heating to 298 K": 4.0}, "PBE0-D3(BJ)_entropy_at_298_K_J_per_mol_K": 145, "ωB97M-V_Gibbs_energy_at_1_bar_kJ_per_mol": {"298 K": 120, "500 K": 90, "700 K": 62}, "D3(BJ)_dispersion's_part_of_PBE0's_value_kJ_per_mol": 10.1}, "the_broken_bond_in_PBE0-D3(BJ)": {"ligand": "PMe3", "distances_Å": {"B–P": 1.893}, "bond_order": 0.98, "relaxed_force_constant_N_per_m": 219, "ligand's_intrinsic_charge_e": 0.69, "ligand's_Bader_charge_e": 0.12, "electronic_energy_to_part_the_unrelaxed_fragments_kJ_per_mol": 262, "their_relaxation_afterwards_kJ_per_mol": {"the rest": -56, "the ligand": -11}}, "ceilings_on_the_rate": {"method": "A rough ceiling, as no path was searched: the equilibrium constant, times the rate at which the two products would rejoin if every collision of hard spheres 5 Å across did so, and at most kT/h. A barrier to rejoining, a change of spin or the need to line up makes the real rate lower, perhaps by powers of ten. It's the forward rate alone, in the high-pressure limit, so a small molecule at a reactor's pressure can be far slower, and a surface far faster. The rates aren't checked against measurements, and an error of 10 kJ/mol changes one 8-fold at 300 °C. The methods share their entropies, whose error can be tenfold too, and isn't in the spread.", "200 °C": {"log10_of_the_rate_per_s": {"ωB97M-V": -0.3, "PBE0-D3(BJ)": -3.0, "r²SCAN-D4": -2.8, "ωB97M(2)": -0.3, "CCSD(T)": 0.4}, "spread_across_methods_in_powers_of_ten": 3.4, "in_ωB97M-V": {"set_by": "the products' parting", "ΔH_kJ_per_mol": 162, "log10_of_the_prefactor_of_exp(−ΔH/RT)_per_s": 17.5}}, "300 °C": {"log10_of_the_rate_per_s": {"ωB97M-V": 2.7, "PBE0-D3(BJ)": 0.5, "r²SCAN-D4": 0.7, "ωB97M(2)": 2.7, "CCSD(T)": 3.3}, "spread_across_methods_in_powers_of_ten": 2.8, "in_ωB97M-V": {"set_by": "the products' parting", "ΔH_kJ_per_mol": 161, "log10_of_the_prefactor_of_exp(−ΔH/RT)_per_s": 17.4}}, "400 °C": {"log10_of_the_rate_per_s": {"ωB97M-V": 4.9, "PBE0-D3(BJ)": 3.0, "r²SCAN-D4": 3.2, "ωB97M(2)": 4.9, "CCSD(T)": 5.4}, "spread_across_methods_in_powers_of_ten": 2.4, "in_ωB97M-V": {"set_by": "the products' parting", "ΔH_kJ_per_mol": 159, "log10_of_the_prefactor_of_exp(−ΔH/RT)_per_s": 17.2}}}, "species": [{"species": "BH3(PMe3)", "name": "trihydrido(trimethylphosphine)boron", "formula": "C3H12BP", "spin": "singlet", "starts_relaxed": {"by the learned potential": 32, "by DFT, until clearly higher": 1}, "in_PBE0-D3(BJ)": {"bonds_to_the_centre": [{"ligand": "H", "count": 3, "distances_Å": {"B–H": 1.213}, "bond_order": 0.96, "relaxed_force_constant_N_per_m": 326, "ligand's_intrinsic_charge_e": 0.02}, {"ligand": "PMe3", "count": 1, "distances_Å": {"B–P": 1.893}, "bond_order": 0.98, "relaxed_force_constant_N_per_m": 219, "ligand's_intrinsic_charge_e": 0.69}], "angles_degrees": {"H–B–H": [113], "H–B–P": [105]}, "centre's_charge_e": {"intrinsic": -0.74, "Bader": 1.65}, "dipole_moment_D": 5.17, "highest_filled_level_eV": -7.89, "orbital_gap_eV": 7.45, "zero_point_energy_kJ_per_mol": 377.0, "entropy_at_298_K_J_per_mol_K": 359, "strongest_harmonic_infrared_bands_[cm⁻¹,km/mol]": [[958, 64], [976, 124], [1312, 40], [2420, 48], [2496, 252]], "atoms_Å": "B 0.000 0.000 0.000; H 0.743 0.329 -0.901; H -1.042 -0.485 -0.388; H -0.154 0.863 0.838; C -0.022 -2.085 2.302; P 0.896 -1.408 0.895; C 1.247 -2.841 -0.154; C 2.505 -0.940 1.582; H 0.523 -2.893 2.792; H -0.209 -1.285 3.018; H -0.984 -2.456 1.948; H 0.306 -3.225 -0.551; H 1.864 -2.520 -0.994; H 1.761 -3.631 0.395; H 3.144 -0.586 0.773; H 2.362 -0.120 2.286; H 2.989 -1.776 2.090"}}, {"species": "BH3", "name": "borane", "formula": "H3B", "spin": "singlet", "starts_relaxed": {"by the learned potential": 16, "by DFT, until clearly higher": 3}, "in_PBE0-D3(BJ)": {"bonds_to_the_centre": [{"ligand": "H", "count": 3, "distances_Å": {"B–H": 1.193}, "bond_order": 1.0, "relaxed_force_constant_N_per_m": 381, "ligand's_intrinsic_charge_e": 0.03}], "angles_degrees": {"H–B–H": [120]}, "centre's_charge_e": {"intrinsic": -0.08, "Bader": 1.89}, "dipole_moment_D": 0.0, "highest_filled_level_eV": -9.92, "orbital_gap_eV": 7.94, "zero_point_energy_kJ_per_mol": 68.6, "entropy_at_298_K_J_per_mol_K": 188, "strongest_harmonic_infrared_bands_[cm⁻¹,km/mol]": [[1148, 78], [1192, 23], [2695, 246]], "atoms_Å": "B 0.000 0.000 0.000; H 0.316 -0.720 -0.897; H -0.012 1.182 -0.160; H -0.305 -0.462 1.056"}}, {"species": "PMe3", "name": "trimethylphosphine", "formula": "C3H9P", "smiles": "CP(C)C", "spin": "singlet"}], "run_times": ["search over shapes, conformers and spins, with the learned potential OrbMol-v2, 3 runs (4 to 17 atoms): 13 to 47 s each on 4 vCPUs (AMD EPYC, Intel Xeon).", "PBE0-D3(BJ) relaxations and vibrations, in the DFT code (17 atoms): 58 s on 8 vCPUs (AMD EPYC).", "single points in four functionals, with PBE0's charges and bond orders, in the DFT code (17 atoms): 50 s on 8 vCPUs (AMD EPYC).", "PBE0-D3(BJ) relaxations and vibrations, in the DFT code, 2 runs (4 to 13 atoms): 7 to 23 s each on 4 vCPUs (AMD EPYC).", "single points in four functionals, with PBE0's charges and bond orders, in the DFT code, 2 runs (4 to 13 atoms): 12 to 56 s each on 4 vCPUs (AMD EPYC).", "CCSD(T) in a triple-zeta basis, and MP2 in a quadruple-zeta one, in the DFT code, 2 runs (13 to 17 atoms): 18 to 62 s each on 16 vCPUs (AMD EPYC).", "CCSD(T) in a triple-zeta basis, and MP2 in a quadruple-zeta one, in the DFT code (4 atoms): 3 s on 4 vCPUs (AMD EPYC).", "PBE0-D3(BJ) single points of the two unrelaxed fragments, in the DFT code (4 atoms): 9 s on 4 vCPUs (AMD EPYC)."]}